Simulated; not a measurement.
{"formula": "Hf4Co4Si7", "space_group": "I4/mmm", "property": "orbital make-up of the electronic states", "method": {"name": "r²SCAN, with Löwdin's projections of the states", "program": "our DFT code", "known_error": "In our tests on 61 crystals, our DFT code and VASP agreed within 0.05 eV on a centre and 1 point on a share nine times in ten, but another choice of orbitals often changes a share by 10 to 60% of itself, and typically moves a centre by 0.1 eV, or by 0.3 for an early metal's d and 0.7 for a metal's p."}, "notes": ["Our DFT code projects the states on free atoms' orbitals, made orthogonal by Löwdin's method, and our own script averages over energy, so counts and shares are approximate.", "A shell's centre is the mean energy of the middle 80% of its filled states, over all its element's atoms, and its marks are the means around their 10% and 90% points. Its count includes its share of the bonds, so a formally empty shell has one too.", "Energies are from the Fermi level, and states are counted down to −12 eV, or −17 for Hf 5d and Si 3p. A shell may have gaps between its marks, so its centre is a mean and needn't be a level. Weight in a distant band can pull a mark far out, and the centre too.", "Densities of states are of both spins, and are converged to about 5%, except beside narrow peaks and in dips. Those at the Fermi level are averaged over about 0.1 eV, so beside a steep edge they take in its tail.", "The rest of the states lies in shells that aren't named, such as most elements' outer s, or in no orbital, as between the atoms. Most metals' empty p shells aren't projected on, so their neighbours' counts and shares take in part of that weight.", "These states are calculated without spin–orbit coupling, which would split Hf 5d."], "structure": {"cell": {"a": 12.778, "c": 5.001}, "sites": [["Hf", "8h", 0.3624, 0.3624, 0], ["Hf", "8i", 0.1968, 0, 0], ["Co", "16k", 0.1479, 0.6479, 0.25], ["Si", "4e", 0, 0, 0.2489], ["Si", "8h", 0.2107, 0.2107, 0], ["Si", "8i", 0.4079, 0, 0], ["Si", "8j", 0.1971, 0.5, 0]], "relaxed_in": "r²SCAN", "starting_structure": "a calculated one from the Materials Project"}, "values": {"filled_shells": {"Hf 5d": {"electrons_per_atom": 3.3, "centre_eV": -2.98, "lower_mark_eV": -7.6, "upper_mark_eV": -0.6}, "Co 3d": {"electrons_per_atom": 8.0, "centre_eV": -2.3, "lower_mark_eV": -4.6, "upper_mark_eV": -0.8}, "Si 3p": {"electrons_per_atom": 2.9, "centre_eV": -4.4, "lower_mark_eV": -8.7, "upper_mark_eV": -1.6}}, "states_at_the_fermi_level_per_eV_per_atom": 0.34, "mean_states_per_eV_per_atom_in_ranges_from_the_fermi_level": {"−1.5 to 0 eV": 0.67, "−0.3 to 0 eV": 0.31, "0 to 0.3 eV": 0.38, "0 to 1.5 eV": 0.43}, "shares_at_the_fermi_level_percent": {"Co 3d": 41, "Hf 5d": 36, "Si 3p": 16, "the rest": 7}, "states_at_the_fermi_level_per_eV_per_atom_of_its_element": {"Hf 5d": 0.46, "Co 3d": 0.53, "Si 3p": 0.12}}, "ground_state": {"method": "r²SCAN", "program": "our DFT code", "energy_above_hull_meV_per_atom": 0, "magnetic_order": "none"}, "notes_on_the_results": {"notes": ["Within 1.5 eV of the Fermi level the density of states, per eV and atom and averaged over about 0.1 eV, is highest (1.11) at −1.15 eV. Within 1.5 eV of the Fermi level it is lowest (0.27) at +0.95 eV."]}, "run_times": {"this_property": ["Our DFT code, r²SCAN single point with density of states (30 atoms, 8×8×8 k-mesh, 14×14×14 k-mesh for the density of states): 3.6 min on 16 vCPUs (AMD EPYC)."]}}